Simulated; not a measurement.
{"formula": "Rb3TlCr2O8", "space_group": "P-3m1", "property": "Bader charges", "method": {"name": "r²SCAN, with Bader's analysis of the density", "program": "our DFT code", "known_error": "In our tests on over 100 crystals, our DFT code's and VASP's mean charges of an element differed by 0.01 e in the median, and by about 0.3 e at most, in perchlorates, where our DFT code's match a calculation with all the electrons."}, "notes": ["Sites are numbered by element in the order of the structure's list, and are given only where an element's atoms differ by 0.05 e or more.", "A Bader charge is not an oxidation state: in a salt it's usually smaller, and in an alloy it also counts how the atoms share the space.", "Our own script averages the atoms' charges, and gives any maximum of the density on a bond between two like atoms of a non-metal or metalloid to those atoms.", "The values leave out spin–orbit coupling.", "The remaining notes are on the crystal's structure and ground state.", "In a chromate or an alkali metal's vanadate, the gap in r²SCAN can be too wide, as four were by 15 to 23% in our tests."], "values": {"mean_charges_e": {"Rb": 0.89, "Tl": 0.85, "Cr": 2.16, "O": -0.98}, "charges_of_unlike_sites_e": {"O1": -0.91, "O2": -1.0}, "mean_basin_volumes_Å3": {"Rb": 26.6, "Tl": 26.4, "Cr": 7.3, "O": 18.1}}, "structure": {"cell": {"a": 6.145, "c": 8.122}, "sites": [["Rb", "1a", 0, 0, 0], ["Rb", "2d", "1/3", "2/3", 0.3269], ["Tl", "1b", 0, 0, 0.5], ["Cr", "2d", "1/3", "2/3", 0.7911], ["O", "2d", "1/3", "2/3", 0.9905], ["O", "6i", 0.1877, 0.8123, 0.7209]], "relaxed_in": "r²SCAN", "starting_structure": "a calculated one from the Alexandria database"}, "ground_state": {"method": "r²SCAN", "program": "our DFT code", "energy_above_hull_meV_per_atom": 26, "magnetic_order": "none"}, "run_times": {"this_property": ["Our DFT code, r²SCAN single point with Bader charges (14 atoms, 144 k-points): 31 s on 4 vCPUs (Intel Xeon)."]}}